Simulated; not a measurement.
{"formula": "La12Ga5Al", "space_group": "Immm", "property": "electric field gradients and quadrupole couplings", "method": {"name": "r²SCAN", "program": "dft", "known_error": "In our tests on 74 crystals, none a known magnet or with a U, 83 quadrupole couplings lay typically 10% from the measured ones, but small ones can be far off, and in four salts with nearly degenerate d orbitals Fe's Mössbauer splittings were mostly 1.6 to 3 times too large."}, "notes": ["The gradients are for atoms at rest. Vzz is the tensor's principal value of largest size. A coupling is the size of eQVzz/h, for the isotope's tabulated quadrupole moment Q (Stone, IAEA, INDC(NDS)-0833, 2021). A site's number counts its element's sites in the structure's order.", "The gradients are those of the magnetic state, whose order, uneven filling of the orbitals or slight distortion can give a site a gradient or an asymmetry that the structure's symmetry forbids. Where it makes a site's atoms differ, the largest is given. An NQR line leaves out the hyperfine field of that order, which would split it."], "caution": "Some of these results are doubtful; see the notes after them.", "structure": {"cell": {"a": 10.117, "b": 10.398, "c": 10.894}, "sites": [["La", "8l", 0, 0.1943, 0.2456], ["La", "8m", 0.2951, 0, 0.3296], ["La", "8n", 0.2697, 0.1721, 0], ["Ga", "2a", 0, 0, 0], ["Ga", "4g", 0, 0.3527, 0], ["Ga", "4j", 0.5, 0, 0.1184], ["Al", "2c", 0.5, 0.5, 0]], "relaxed_in": "r²SCAN", "starting_structure": "a calculated one from the Alexandria database"}, "values": {"sites": {"La1": {"Vzz_1e21_V_per_m2": 14.8, "asymmetry": 0.45, "isotope": "139La", "quadrupole_coupling_size_MHz": 73.6, "highest_NQR_line_MHz": 15.4}, "La2": {"Vzz_1e21_V_per_m2": -7.17, "asymmetry": 0.04, "isotope": "139La", "quadrupole_coupling_size_MHz": 35.7, "highest_NQR_line_MHz": 7.65}, "La3": {"Vzz_1e21_V_per_m2": -15.5, "asymmetry": 0.07, "isotope": "139La", "quadrupole_coupling_size_MHz": 77.3, "highest_NQR_line_MHz": 16.5}, "Ga1": {"Vzz_1e21_V_per_m2": 0.52, "asymmetry": 0.15, "isotope": "69Ga", "quadrupole_coupling_size_MHz": 2.16, "highest_NQR_line_MHz": 1.08}, "Ga2": {"Vzz_1e21_V_per_m2": 6.75, "asymmetry": 0.05, "isotope": "69Ga", "quadrupole_coupling_size_MHz": 27.9, "highest_NQR_line_MHz": 14.0}, "Ga3": {"Vzz_1e21_V_per_m2": -1.46, "asymmetry": 0.37, "isotope": "69Ga", "quadrupole_coupling_size_MHz": 6.02, "highest_NQR_line_MHz": 3.08}, "Al": {"Vzz_1e21_V_per_m2": -1.05, "asymmetry": 0.9, "Vzz_axis": "along c", "isotope": "27Al", "quadrupole_coupling_size_MHz": 3.72, "highest_NQR_line_MHz": 0.998}}}, "ground_state": {"method": "r²SCAN", "program": "dft", "energy_above_hull_meV_per_atom": 51, "magnetic_order": "ferromagnetic", "kind_of_order_is_decided_in_this_method": false}, "notes_on_the_results": {"notes": ["By Löwdin's projections, Al's p orbital along the axis of Vzz holds 0.84 electrons, and the two across it 0.84 each on average. These counts move charge from anions to cations, so they compare only between sites with like neighbours, and to about 0.03 electron. In our tests an imbalance of under 0.2 electron followed the gradient poorly.", "At La1, La2, La3, Ga1, Ga2 and Ga3, a coarser mesh of k-points may change the gradient by up to a quarter, or by 0.04 × 10²¹ V/m² where it is small.", "Where the asymmetry is near 1, Vzz's sign and axis say little.", "The remaining notes are on the crystal's structure and ground state.", "The magnetic order is undecided, since the lowest states are too close to rank with confidence. DFT often gives a metal weak moments that the real one lacks, so this one's may not be real."]}, "run_times": {"this_property": ["r²SCAN single point with electric field gradients, 2 runs (18 atoms, spin-polarised): 88 s (7×7×7 k-mesh) and 3.0 min (192 k-points) on 16 vCPUs.", "r²SCAN single point (18 atoms, 192 k-points, spin-polarised): 2.5 min on 16 vCPUs (Intel Xeon).", "Together these used 1.9 vCPU-hours."]}}